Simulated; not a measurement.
{"formula": "LaRhIn", "space_group": "P2_1/m", "property": "plasma frequency and Fermi velocity", "method": {"name": "r²SCAN", "program": "The DFT code and BoltzTraP2 26.3.1", "known_error": "In our tests on 28 metals, its plasma frequencies missed the measured ones by 13% in the median and were mostly too high, most of all in the magnets Fe and FeSn, at 1.7 and 2.6 times the measured."}, "notes": ["BoltzTraP2 interpolated the bands from 978 irreducible k-points. The sums over the Fermi surface are at 300 K, without spin–orbit coupling. The plasma frequency is Drude's, unscreened. All electrons are taken to have one mean free path λ, which isn't calculated. Correlations that make electrons heavier are left out."], "caution": "The crystal's structure or ground state is in some doubt; see the notes after the results.", "values": {"plasma_frequency_eV": 2.6, "rms_fermi_velocity_1e5_m_per_s": 3.11, "resistivity_times_mean_free_path_1e-16_ohm_m2": 24.3, "lowest_plasma_frequency_eV": 1.76, "highest_plasma_frequency_eV": 3.68, "resistivity_times_mean_free_path_along_best_axis_1e-16_ohm_m2": 12.6, "resistivity_times_mean_free_path_along_worst_axis_1e-16_ohm_m2": 50.0}, "structure": {"cell": {"a": 7.751, "b": 4.211, "c": 12.807, "beta": 90.69}, "sites": [["La", "2e", 0.0466, 0.25, 0.1251], ["La", "2e", 0.1658, 0.25, 0.4194], ["La", "2e", 0.557, 0.25, 0.2133], ["Rh", "2e", 0.2531, 0.25, 0.9191], ["Rh", "2e", 0.7387, 0.25, 0.4113], ["Rh", "2e", 0.7564, 0.25, 0.7456], ["In", "2e", 0.1189, 0.25, 0.7028], ["In", "2e", 0.5023, 0.25, 0.5854], ["In", "2e", 0.6365, 0.25, 0.9558]], "relaxed_in": "r²SCAN", "starting_structure": "a calculated one from the Alexandria database"}, "ground_state": {"method": "r²SCAN", "program": "dft", "energy_above_hull_meV_per_atom": 8, "magnetic_order": "none"}, "notes_on_the_results": {"notes": ["The plasma frequency is 3.68 eV along b, 1.90 at 10° from a and 1.76 at 10° from the normal to the ab plane, with a root mean square of 2.60. On their own k-mesh, these sums have 0.62 states per eV and atom at the Fermi level.", "The resistivity times λ is 12.6 × 10⁻¹⁶ Ω m² along b, 41.3 at 10° from a and 50.0 at 10° from the normal to the ab plane, with a harmonic mean of 24.3.", "The remaining notes are on the crystal's structure and ground state.", "The crystal lies 8 meV per atom above another structure of this formula, one built by analogy with a form of LuRhIn, in space group Pnma."]}, "run_times": {"this_property": ["r²SCAN single point with band energies, 8 runs (18 atoms, 120 k-points): from 18 s (bands at 55 k-points) to 5.1 min (bands at 320 k-points) on 16 vCPUs, summing to 10 min.", "BoltzTraP2, band interpolation and Boltzmann transport, 4 runs (18 atoms, 11 bands): from 2 s (55 irreducible k-points) to 6 s (978 irreducible k-points) on 4 vCPUs (AMD EPYC), summing to 13 s.", "Together these used 2.7 vCPU-hours."]}}